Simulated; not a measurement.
{"formula": "WO3", "space_group": "P6_3/mcm", "property": "shifts of the vibrations at Γ with pressure", "method": {"name": "harmonic modes at Γ, from force constants by perturbation theory in r²SCAN, in cells with 2% less and more volume, with the shape and atoms relaxed", "program": "The DFT code, with our own scripts for the modes and their slopes", "known_error": "In our tests on 14 insulators without moments, half of 62 measured slopes, all under 10 cm⁻¹ per GPa, were met within 0.4, and nine in ten within 1.1."}, "notes": ["A Grüneisen parameter is −d ln ν/d ln V, and a slope is that times the frequency over the bulk modulus, both at zero pressure and 0 K.", "A line whose frequency is imaginary or zero is given no shift.", "In our tests, two codes' Grüneisen parameters differed by up to 0.15 for lines above 170 cm⁻¹, and mostly by up to 0.4 for those from 90 to 150, and none under 90 was compared. For a line near 90 cm⁻¹ that pressure softens fast, they were −5.9 and −4.4.", "Polar modes are taken at their transverse frequencies.", "A negative frequency is an imaginary one.", "The values leave out spin–orbit coupling.", "The remaining notes are on the crystal's structure and ground state.", "The gap in r²SCAN is typically 20 to 30% too narrow, by our tests."], "caution": "Some of these results are doubtful; see the notes after them.", "structure": {"cell": {"a": 7.453, "c": 7.498}, "sites": [["W", "6g", 0.464, 0, 0.25], ["O", "6f", 0.5, 0, 0], ["O", "12j", 0.2076, 0.7841, 0.25]], "relaxed_in": "r²SCAN", "starting_structure": "a calculated one from the Materials Project"}, "values": {"highest_mode_slope_cm-1_per_GPa": null, "highest_mode_gruneisen_parameter": null, "least_gruneisen_parameter_of_modes_from_50_cm-1": null, "modes": [{"frequency_cm-1": -146, "symmetry": "A2u", "allowed_in": "infrared", "gruneisen_parameter": null, "slope_cm-1_per_GPa": null, "kinetic_energy_and_motion": "O 80%, W 20%; stretches W–O"}, {"frequency_cm-1": -73, "symmetry": "E2u", "allowed_in": "neither Raman nor infrared", "gruneisen_parameter": null, "slope_cm-1_per_GPa": null, "kinetic_energy_and_motion": "W 63%, O 37%"}, {"frequency_cm-1": -50, "symmetry": "A1u", "allowed_in": "neither Raman nor infrared", "gruneisen_parameter": null, "slope_cm-1_per_GPa": null, "kinetic_energy_and_motion": "O 100%"}, {"frequency_cm-1": -21, "symmetry": "E2u", "allowed_in": "neither Raman nor infrared", "gruneisen_parameter": null, "slope_cm-1_per_GPa": null, "kinetic_energy_and_motion": "O 64%, W 36%"}, {"frequency_cm-1": 78, "symmetry": "E2g", "allowed_in": "Raman", "gruneisen_parameter": null, "slope_cm-1_per_GPa": null, "kinetic_energy_and_motion": "W 87%"}, {"frequency_cm-1": 95, "symmetry": "B1u", "allowed_in": "neither Raman nor infrared", "gruneisen_parameter": null, "slope_cm-1_per_GPa": null, "kinetic_energy_and_motion": "W 88%"}, {"frequency_cm-1": 125, "symmetry": "A1g", "allowed_in": "Raman", "gruneisen_parameter": null, "slope_cm-1_per_GPa": null, "kinetic_energy_and_motion": "W 96%"}, {"frequency_cm-1": 155, "symmetry": "E1u", "allowed_in": "infrared", "gruneisen_parameter": null, "slope_cm-1_per_GPa": null, "kinetic_energy_and_motion": "W 69%, O 31%"}, {"frequency_cm-1": 176, "symmetry": "B2u", "allowed_in": "neither Raman nor infrared", "gruneisen_parameter": null, "slope_cm-1_per_GPa": null, "kinetic_energy_and_motion": "W 66%, O 34%"}, {"frequency_cm-1": 189, "symmetry": "E2g", "allowed_in": "Raman", "gruneisen_parameter": null, "slope_cm-1_per_GPa": null, "kinetic_energy_and_motion": "W 66%, O 34%"}, {"frequency_cm-1": 214, "symmetry": "E2u", "allowed_in": "neither Raman nor infrared", "gruneisen_parameter": null, "slope_cm-1_per_GPa": null, "kinetic_energy_and_motion": "O 100%"}, {"frequency_cm-1": 215, "symmetry": "A2g", "allowed_in": "neither Raman nor infrared", "gruneisen_parameter": null, "slope_cm-1_per_GPa": null, "kinetic_energy_and_motion": "W 87%"}, {"frequency_cm-1": 223, "symmetry": "E1u", "allowed_in": "infrared", "gruneisen_parameter": null, "slope_cm-1_per_GPa": null, "kinetic_energy_and_motion": "O 93%"}, {"frequency_cm-1": 245, "symmetry": "B2g", "allowed_in": "neither Raman nor infrared", "gruneisen_parameter": null, "slope_cm-1_per_GPa": null, "kinetic_energy_and_motion": "W 62%, O 38%"}, {"frequency_cm-1": 249, "symmetry": "B1u", "allowed_in": "neither Raman nor infrared", "gruneisen_parameter": null, "slope_cm-1_per_GPa": null, "kinetic_energy_and_motion": "O 92%"}, {"frequency_cm-1": 263, "symmetry": "E2g", "allowed_in": "Raman", "gruneisen_parameter": null, "slope_cm-1_per_GPa": null, "kinetic_energy_and_motion": "O 85%"}, {"frequency_cm-1": 263, "symmetry": "E1g", "allowed_in": "Raman", "gruneisen_parameter": null, "slope_cm-1_per_GPa": null, "kinetic_energy_and_motion": "W 56%, O 44%"}, {"frequency_cm-1": 298, "symmetry": "E1u", "allowed_in": "infrared", "gruneisen_parameter": null, "slope_cm-1_per_GPa": null, "kinetic_energy_and_motion": "O 96%"}, {"frequency_cm-1": 311, "symmetry": "B2u", "allowed_in": "neither Raman nor infrared", "gruneisen_parameter": null, "slope_cm-1_per_GPa": null, "kinetic_energy_and_motion": "O 77%, W 23%"}, {"frequency_cm-1": 319, "symmetry": "E1u", "allowed_in": "infrared", "gruneisen_parameter": null, "slope_cm-1_per_GPa": null, "kinetic_energy_and_motion": "O 89%"}, {"frequency_cm-1": 323, "symmetry": "A2u", "allowed_in": "infrared", "gruneisen_parameter": null, "slope_cm-1_per_GPa": null, "kinetic_energy_and_motion": "O 100%"}, {"frequency_cm-1": 328, "symmetry": "E1g", "allowed_in": "Raman", "gruneisen_parameter": null, "slope_cm-1_per_GPa": null, "kinetic_energy_and_motion": "O 96%"}, {"frequency_cm-1": 328, "symmetry": "E2u", "allowed_in": "neither Raman nor infrared", "gruneisen_parameter": null, "slope_cm-1_per_GPa": null, "kinetic_energy_and_motion": "O 100%"}, {"frequency_cm-1": 340, "symmetry": "B1g", "allowed_in": "neither Raman nor infrared", "gruneisen_parameter": null, "slope_cm-1_per_GPa": null, "kinetic_energy_and_motion": "O 100%"}, {"frequency_cm-1": 358, "symmetry": "E1g", "allowed_in": "Raman", "gruneisen_parameter": null, "slope_cm-1_per_GPa": null, "kinetic_energy_and_motion": "O 60%, W 40%"}, {"frequency_cm-1": 358, "symmetry": "A2g", "allowed_in": "neither Raman nor infrared", "gruneisen_parameter": null, "slope_cm-1_per_GPa": null, "kinetic_energy_and_motion": "O 97%"}, {"frequency_cm-1": 382, "symmetry": "B2u", "allowed_in": "neither Raman nor infrared", "gruneisen_parameter": null, "slope_cm-1_per_GPa": null, "kinetic_energy_and_motion": "O 100%"}, {"frequency_cm-1": 394, "symmetry": "E1u", "allowed_in": "infrared", "gruneisen_parameter": null, "slope_cm-1_per_GPa": null, "kinetic_energy_and_motion": "O 82%, W 18%"}, {"frequency_cm-1": 410, "symmetry": "E2g", "allowed_in": "Raman", "gruneisen_parameter": null, "slope_cm-1_per_GPa": null, "kinetic_energy_and_motion": "O 74%, W 26%"}, {"frequency_cm-1": 418, "symmetry": "B2g", "allowed_in": "neither Raman nor infrared", "gruneisen_parameter": null, "slope_cm-1_per_GPa": null, "kinetic_energy_and_motion": "O 62%, W 38%"}, {"frequency_cm-1": 432, "symmetry": "A1g", "allowed_in": "Raman", "gruneisen_parameter": null, "slope_cm-1_per_GPa": null, "kinetic_energy_and_motion": "O 99%"}, {"frequency_cm-1": 436, "symmetry": "B1u", "allowed_in": "neither Raman nor infrared", "gruneisen_parameter": null, "slope_cm-1_per_GPa": null, "kinetic_energy_and_motion": "O 99%"}, {"frequency_cm-1": 444, "symmetry": "E2u", "allowed_in": "neither Raman nor infrared", "gruneisen_parameter": null, "slope_cm-1_per_GPa": null, "kinetic_energy_and_motion": "O 100%"}, {"frequency_cm-1": 456, "symmetry": "A1u", "allowed_in": "neither Raman nor infrared", "gruneisen_parameter": null, "slope_cm-1_per_GPa": null, "kinetic_energy_and_motion": "O 100%"}, {"frequency_cm-1": 554, "symmetry": "E2u", "allowed_in": "neither Raman nor infrared", "gruneisen_parameter": null, "slope_cm-1_per_GPa": null, "kinetic_energy_and_motion": "O 100%; stretches W–O"}, {"frequency_cm-1": 601, "symmetry": "A2u", "allowed_in": "infrared", "gruneisen_parameter": null, "slope_cm-1_per_GPa": null, "kinetic_energy_and_motion": "O 100%; stretches W–O"}, {"frequency_cm-1": 690, "symmetry": "E2g", "allowed_in": "Raman", "gruneisen_parameter": null, "slope_cm-1_per_GPa": null, "kinetic_energy_and_motion": "O 96%; stretches W–O"}, {"frequency_cm-1": 690, "symmetry": "E1u", "allowed_in": "infrared", "gruneisen_parameter": null, "slope_cm-1_per_GPa": null, "kinetic_energy_and_motion": "O 96%; stretches W–O"}, {"frequency_cm-1": 741, "symmetry": "E1u", "allowed_in": "infrared", "gruneisen_parameter": null, "slope_cm-1_per_GPa": null, "kinetic_energy_and_motion": "O 92%; stretches W–O"}, {"frequency_cm-1": 762, "symmetry": "B1u", "allowed_in": "neither Raman nor infrared", "gruneisen_parameter": null, "slope_cm-1_per_GPa": null, "kinetic_energy_and_motion": "O 97%; stretches W–O"}, {"frequency_cm-1": 764, "symmetry": "A1g", "allowed_in": "Raman", "gruneisen_parameter": null, "slope_cm-1_per_GPa": null, "kinetic_energy_and_motion": "O 97%; stretches W–O"}, {"frequency_cm-1": 830, "symmetry": "B2u", "allowed_in": "neither Raman nor infrared", "gruneisen_parameter": null, "slope_cm-1_per_GPa": null, "kinetic_energy_and_motion": "O 89%; stretches W–O"}, {"frequency_cm-1": 845, "symmetry": "A2g", "allowed_in": "neither Raman nor infrared", "gruneisen_parameter": null, "slope_cm-1_per_GPa": null, "kinetic_energy_and_motion": "O 90%; stretches W–O"}, {"frequency_cm-1": 1005, "symmetry": "B1u", "allowed_in": "neither Raman nor infrared", "gruneisen_parameter": null, "slope_cm-1_per_GPa": null, "kinetic_energy_and_motion": "O 100%; stretches W–O"}, {"frequency_cm-1": 1013, "symmetry": "E2g", "allowed_in": "Raman", "gruneisen_parameter": null, "slope_cm-1_per_GPa": null, "kinetic_energy_and_motion": "O 98%; stretches W–O"}, {"frequency_cm-1": 1056, "symmetry": "E1u", "allowed_in": "infrared", "gruneisen_parameter": null, "slope_cm-1_per_GPa": null, "kinetic_energy_and_motion": "O 99%; stretches W–O"}], "bulk_modulus_GPa": 140, "percent_change_of_axes_for_1_percent_of_volume": {"a": 0.4, "c": 0.21}}, "measured": ["Measured on WO3 (P21/c): bulk modulus 27 GPa."], "ground_state": {"method": "r²SCAN", "program": "dft", "energy_above_hull_meV_per_atom": 15, "magnetic_order": "none"}, "notes_on_the_results": {"notes": ["An imaginary frequency means that in r²SCAN the crystal would distort along that vibration. Moving the atoms along the vibration at 146i cm⁻¹ would lower the space group to P6_3cm.", "No shift counts as a value, since the structure is unstable as calculated.", "Its harmonic spectrum, by frozen waves, has a mode of 144i cm⁻¹ at Γ, so the crystal may distort at 0 K, and all of this is for the undistorted structure.", "The remaining notes are on the crystal's structure and ground state.", "The crystal lies 15 meV per atom above another structure of this formula, a measured one (COD 2106293) in space group P-1."]}, "run_times": {"this_property": ["r²SCAN relaxation in a fixed cell, 7 runs (24 atoms, 5×5×5 k-mesh): from 10 s (3 steps) to 17 s (5 steps) on 16 vCPUs (AMD EPYC), summing to 90 s.", "r²SCAN DFPT Γ-point phonons with their ground state, 3 runs (24 atoms, 4×4×4 k-mesh): 45 to 94 s each on 16 vCPUs, summing to 3.1 min.", "Together these used 73 vCPU-minutes."]}}